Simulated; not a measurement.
{"formula": "TmMoO4F", "space_group": "P2_1/c", "property": "large polarons", "method": {"name": "r²SCAN, by Fröhlich's model and Feynman's solution of it, from the band masses, the Born charges and the vibrations at Γ", "program": "our DFT code", "known_error": "In our tests on six simple semiconductors and halides, the electrons' coupling lay within 20% of the value that follows from measurements in five (listed by Devreese, arXiv:cond-mat/0004497) and was half of it in CuCl (whose measured phonon we took from memory), and holes, edges of d or f bands and compounds of Pb, Bi or Po weren't tested; none of those tests used our PAW files with 4f in the core."}, "notes": ["With 4f held in the core, the band edges are those of the other electrons, and the real crystal may have a 4f level between them.", "Masses are in electron masses, at the polar phonons' energy from each band edge, and α is the Fröhlich coupling. The model leaves out short-range forces, which can trap a carrier whatever its α.", "Here k is in the reciprocal vectors of the cell that is given.", "The remaining notes are on the crystal's structure and ground state.", "Tm is calculated as trivalent, with its 4f electrons held in the core, so their moment and levels are left out. Its PAW file is pslibrary's, regenerated with an added f projector that was set by agreement with VASP.", "Tm's empty 4f level may really lie below the conduction band, and narrow the gap.", "The gap in r²SCAN is usually too narrow, unless a real 4f level lies inside it."], "values": {"electron_frohlich_coupling": 6.17, "electron_polaron_binding_meV": null, "electron_polaron_mass_m_e": null, "hole_frohlich_coupling": 5.36, "hole_polaron_binding_meV": 318, "hole_polaron_mass_m_e": null, "mean_longitudinal_polar_phonon_meV": 54}, "structure": {"cell": {"a": 5.141, "b": 12.136, "c": 6.556, "beta": 113.25}, "sites": [["Tm", "4e", 0.1389, 0.0503, 0.3009], ["Mo", "4e", 0.4223, 0.1439, 0.8713], ["O", "4e", 0.1897, 0.0648, 0.9628], ["O", "4e", 0.2588, 0.6537, 0.4025], ["O", "4e", 0.3082, 0.2211, 0.2949], ["O", "4e", 0.4985, 0.0689, 0.6623], ["F", "4e", 0.042, 0.5983, 0.9625]], "relaxed_in": "r²SCAN", "starting_structure": "a calculated one from the Materials Project"}, "ground_state": {"method": "r²SCAN", "program": "our DFT code", "energy_above_hull_meV_per_atom": 0, "magnetic_order_without_4f_moments": "none"}, "notes_on_the_results": {"notes": ["ε∞ is 3.53 and ε₀ is 9.96, and 1/ε∞ − 1/ε₀, as a mean over directions, is 0.182. The longitudinal polar modes that screen most lie between 25 and 122 meV. One mean stands for them only roughly.", "Electrons, at the zone-boundary point k = (0, 0.5, 0.5): the conductivity mass is 4.0, and α uses ⟨√m⟩² = 4.3, over 2 bands. Summed over the polar modes, α is 6.17, and with a mean phonon of 55 meV the length √(ħ/2mω) is 4.0 Å. The polaron is bound by 382 meV, and its mass is 61. With the band's anisotropy, the coupling adds to the polaron's mass, to first order, as α = 8.06 would in a round band. The bands' mixing, which is left out, would make the polaron heavier. By direction and band, the masses run from about 1.9 to 49 or more, so one mass stands for them only roughly. The polaron's binding and mass count as no value, since so strongly coupled a carrier may well trap itself and hop, which a large polaron's model doesn't describe.", "Holes, at the zone-boundary point k = (0.5, 0, 0): the conductivity mass is 3.0, and α uses ⟨√m⟩² = 3.2. Summed over the polar modes, α is 5.36, and with a mean phonon of 55 meV the length √(ħ/2mω) is 4.7 Å. The polaron is bound by 318 meV, and its mass is 21. With the band's anisotropy, the coupling adds to the polaron's mass, to first order, as α = 6.65 would in a round band. By direction and band, the masses run from about 1.7 to 18 or more, so one mass stands for them only roughly. The polaron's mass counts as no value, since at so strong a coupling it rises steeply with any error in α, and the carrier may trap itself.", "Each band within 0.12 eV of an edge is calculated out to 0.4 Å⁻¹ from it, and interpolated smoothly between the calculated directions. The conductivity mass is from the carriers' mean squared speed in those bands, by Boltzmann's weights. Their kT is set to two fifths of the phonons' energy, so that a parabolic band's current would be carried at that energy.", "For the coupling and the range of masses, a band is taken as a parabola in each direction, which understates α and the polaron's mass where it flattens further out. Where it doesn't reach the phonons' energy, the parabola is fitted where it comes nearest to that, and is rough. In the coupling, a split-off band counts by its Boltzmann factor at 300 K, or is left out if it's over 0.04 eV away and flat in some direction. A polaron's mass is the conductivity mass times the factor that Feynman's whole solution gives for the ellipsoid that best fits its band."]}, "run_times": {"this_property": ["Our DFT code, r²SCAN DFPT Γ-point phonons, permittivity and Born charges with their ground state (28 atoms, 24 k-points): 17 min on 16 vCPUs (Intel Xeon).", "Our DFT code, r²SCAN single point with band energies, 2 runs (28 atoms, 24 k-points, bands at 105 k-points): 39 to 44 s each on 16 vCPUs (Intel Xeon).", "Together these used 4.9 vCPU-hours."]}}